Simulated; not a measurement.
{"formula": "Ba2PtSnO6", "space_group": "R-3m", "property": "large polarons", "method": {"name": "r²SCAN, by Fröhlich's model and Feynman's solution of it, from the band masses, the Born charges and the vibrations at Γ", "program": "dft", "known_error": "In our tests on six simple semiconductors and halides, the electrons' coupling lay within 20% of the value that follows from measurements in five (listed by Devreese, arXiv:cond-mat/0004497) and was half of it in CuCl (whose measured phonon we took from memory), and holes, edges of d or f bands and compounds of Pb, Bi or Po weren't tested."}, "notes": ["Spin–orbit coupling is left out. Where an edge is made of the levels of Pt or Sn, other than s levels, it can change that carrier's mass severalfold, and the other values change with the mass.", "Masses are in electron masses, at the polar phonons' energy from each band edge, and α is the Fröhlich coupling. The model leaves out short-range forces, which can trap a carrier whatever its α.", "Here k is in the reciprocal vectors of the cell that is given.", "The remaining notes are on the crystal's structure and ground state.", "In our tests on compounds of Rh, Ir, Pd, Pt or Au with oxygen or a halogen, the gap in r²SCAN was typically 30 to 50% narrower than HSE06's, which may itself be too wide."], "caution": "Some of these results are doubtful; see the notes after them.", "values": {"electron_frohlich_coupling": null, "electron_polaron_binding_meV": null, "electron_polaron_mass_m_e": null, "hole_frohlich_coupling": null, "hole_polaron_binding_meV": null, "hole_polaron_mass_m_e": null, "mean_longitudinal_polar_phonon_meV": null}, "structure": {"cell": {"a": 5.838, "c": 29.654}, "sites": [["Ba", "6c", 0, 0, 0.1282], ["Ba", "6c", 0, 0, 0.2862], ["Pt", "3a", 0, 0, 0], ["Pt", "3b", 0, 0, 0.5], ["Sn", "6c", 0, 0, 0.4071], ["O", "18h", 0.1526, 0.8474, 0.4555], ["O", "18h", 0.1606, 0.8394, 0.0402]], "relaxed_in": "r²SCAN", "starting_structure": "a calculated one from the Alexandria database"}, "ground_state": {"method": "r²SCAN", "program": "dft", "energy_above_hull_meV_per_atom": 64, "magnetic_order": "none"}, "notes_on_the_results": {"notes": ["A vibration at Γ is imaginary, at 117i cm⁻¹, so the crystal would distort. That vibration's kinetic energy is 95% O.", "ε∞ is 5.15. What follows is for the undistorted crystal, and leaves out any vibration that stays imaginary with the long wave's own field. By the others, 1/ε∞ − 1/ε₀, as a mean over directions, is 0.149. The longitudinal polar modes that screen most lie between 13 and 93 meV. One mean stands for them only roughly. Of all this, only ε∞ counts as a value.", "Electrons, at the zone-boundary point k = (0.5, 0, 0.5): the conductivity mass is 0.78, and α uses ⟨√m⟩² = 0.90. Summed over the polar modes, α is 2.94, and with a mean phonon of 37 meV the length √(ħ/2mω) is 10.7 Å. The polaron is bound by 112 meV, and its mass is 1.6. With the band's anisotropy, the coupling is taken to add to the polaron's mass as α = 3.39 would in a round band. By direction and band, the masses run from about 0.55 to 3.7 or more, so one mass stands for them only roughly. None of these numbers for the electrons counts as a value, since the crystal would distort.", "Holes, at the zone-boundary point k = (0, 0.5, 1): the conductivity mass is 1.7, and α uses ⟨√m⟩² = 3.2, over 2 bands. Summed over the polar modes, α is 5.44, and with a mean phonon of 37 meV the length √(ħ/2mω) is 5.7 Å. The polaron is bound by 221 meV, and its mass is 6.0. With the band's anisotropy, the coupling is taken to add to the polaron's mass as α = 4.79 would in a round band. The bands' mixing, which is left out, would make the polaron heavier. By direction and band, the masses run from about 1.8 to 16 or more, so one mass stands for them only roughly. So heavy a carrier, with so short a length, may really be a small polaron, which this model doesn't describe. None of these numbers for the holes counts as a value, since the crystal would distort, and since their band is so far from a parabola that the fitted conductivity mass may be far too light."]}, "run_times": {"this_property": ["r²SCAN DFPT Γ-point phonons, permittivity and Born charges with their ground state (20 atoms, 64 k-points, further k-points of its own for the field's response): 63 s on 16 vCPUs (Intel Xeon).", "r²SCAN single point with band energies, 2 runs (20 atoms, 32 k-points, bands at 98 k-points): 12 to 13 s each on 16 vCPUs (Intel Xeon).", "Together these used 23 vCPU-minutes."]}}